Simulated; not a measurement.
{"formula": "BiNbO4", "space_group": "Pnna", "property": "the electronic and static permittivities, Born charges and optical vibrations at Γ", "method": {"name": "the dielectric response, starting from the crystal as relaxed in r²SCAN+rVV10", "program": "our DFT code", "run_in": "r²SCAN+rVV10", "as_run": ["Our DFT code calculated the response to a field by perturbation theory in r²SCAN, and the vibrations at Γ from displacements in r²SCAN+rVV10, for the relaxed crystal."], "by_quantity": ["birefringence: r²SCAN, of the electrons alone, at long wavelengths; in size", "electronic permittivity: r²SCAN", "refractive index: r²SCAN, of the electrons alone, at long wavelengths"], "in_general": "Perturbation theory gives the electronic permittivity and, except in most magnets, the Born charges. Where it can't take the ground state's functional, another stands in. Harmonic vibrations give the ions' part. Against measurements, r²SCAN's electronic permittivity was typically 5% off (HSE06's 2%), at worst 31% high or 66% low, and the top frequency 3%. Across 120 crystals, r²SCAN's static permittivity was typically 4% off below 20, and 21% above. Our DFT code gives the electrons' response and force constants. A repeat uses VASP. Our own scripts take slopes where runs give only forces or Berry phases, impose symmetry and sum rules, find the modes, and apply Gonze and Lee's formulas."}, "notes": ["Our DFT code calculated the response to a field by perturbation theory in r²SCAN, and the vibrations at Γ from displacements in r²SCAN+rVV10, for the relaxed crystal."], "caution": "Some of these results are doubtful; see the notes after them.", "structure": {"cell": {"a": 5.677, "b": 11.664, "c": 4.988}, "sites": [["Bi", "4c", 0.25, 0, 0.2233], ["Nb", "4d", 0.6533, 0.25, 0.25], ["O", "8e", 0.0831, 0.0988, 0.9161], ["O", "8e", 0.1389, 0.6926, 0.0043]], "relaxed_in": "r²SCAN+rVV10", "starting_structure": "a measured one from the Crystallography Open Database"}, "values": {"electronic_permittivity": "5.64 (in r²SCAN)", "static_permittivity": null, "refractive_index": "2.375 (in r²SCAN)", "birefringence": "0.092 (in r²SCAN)", "lowest_optical_vibration_at_Γ_in_cm⁻¹": -14, "highest_vibration_at_Γ_without_the_longitudinal_shift_in_cm⁻¹": 885, "highest_vibration_at_Γ_with_the_longitudinal_shift_in_cm⁻¹": 885}, "notes_on_the_results": {"notes": ["Electronic permittivity ε∞, with the ions held: 5.46 along a, 5.90 along b and 5.58 along c, with a mean of 5.64. Well below the gap and above the vibrations, the mean gives a refractive index of 2.375, and the birefringence is 0.092.", "Born charges in e, as means over directions: Bi +4.52 (principal values +4.02, +4.22 and +5.33), Nb +7.29, O1 −2.91 (principal values −4.81, −2.87 and −1.05), O2 −2.99 (principal values −5.49, −2.22 and −1.27).", "The static permittivity is too unsure to count as a result. A polar vibration, at 14i cm⁻¹, is too near zero to tell whether the crystal would distort, since for such a vibration a real frequency under 22 cm⁻¹ can't be told from an imaginary one. From the electrons and the real vibrations alone, the static permittivity would be 23.1 along a, 79.6 along b and 30.3 along c, with a mean of 44.3.", "Optical vibrations at Γ, without the longitudinal shift, run from 14i to 885 cm⁻¹, and number 69. The lowest one's kinetic energy is 57% Bi and 42% O, and the highest one's 97% O. With the field that a long polar wave brings, the polar vibrations reach 793 cm⁻¹ at most, so the highest frequency is still the 885 of one that isn't polar.", "By site, the lowest vibration's kinetic energy is 57% Bi and 36% O2."], "on_the_method": {"caveats": ["The static permittivity is too unsure to count as a result. A polar vibration, at 14i cm⁻¹, is too near zero to tell whether the crystal would distort, since for such a vibration a real frequency under 22 cm⁻¹ can't be told from an imaginary one."]}}, "run_times": {"this_calculation": ["Our DFT code, r²SCAN+rVV10 finite-difference Γ-point phonons with their ground state (24 atoms, 24 k-points): 85 s on 16 vCPUs (AMD EPYC).", "Our DFT code, r²SCAN DFPT permittivity and Born charges with their ground state (24 atoms, 24 k-points, 24-point k-mesh for the density and further k-points of its own for the field's response): 23 s on 16 vCPUs (AMD EPYC).", "Together these used 29 vCPU-minutes."]}}